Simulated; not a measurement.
{"formula": "HgZnS2", "space_group": "Cm", "property": "point defect", "of": {"defect": "S vacancy", "site": ["S", "2a", 0.4386, 0, 0.7799]}, "method": {"name": "r²SCAN supercell at one k-point, searched from several starting structures in PBEsol, corrected for its size, and set against HSE06's band edges", "program": "VASP 6.6.1, with our DFT code for the band edges and the permittivity, and pydefect 0.10.1 for the correction", "known_error": "Seven anion vacancies' levels were 0.6 eV from measured ones on average; formation energies were 0.5 eV off for Schottky and Frenkel pairs, nearly all in halides, and a like calculation of neutral oxygen vacancies was 0.8 eV off."}, "caution": "Some of these results are doubtful; see the notes after them.", "values": {"host_band_gap_eV": 1.52, "stable_charges": [2, 0], "transition_levels": [{"charges": "+2/0", "above_valence_band_eV": 0.78, "below_conduction_band_eV": 0.74}], "formation_energy_with_fermi_level_at_valence_band_top_eV": {"+2": -0.39, "0": 1.16, "-1": 3.23, "-2": 4.6}, "formation_energy_with_fermi_level_in_mid_gap_eV": 1.13, "growth_for_these_energies": {"favours_the_defect": "most", "chemical_potentials_from_elements_at_0_K_eV": {"S": -0.48}, "in_equilibrium_with": ["the phases into which the crystal would decompose, in its place", "elemental Hg", "solid HgS from the Materials Project"]}, "opposite_growth": {"chemical_potentials_from_elements_at_0_K_eV": {"S": 0.0}, "in_equilibrium_with": ["the phases into which the crystal would decompose, in its place", "elemental S"], "adds_to_formation_energy_eV": 0.48}}, "structure": {"cell": {"a": 13.21, "b": 3.96, "c": 6.98, "beta": 99.4}, "sites": [["Hg", "2a", 0, 0, 0], ["Hg", "2a", 0.2428, 0, 0.7271], ["Zn", "2a", 0.4916, 0, 0.4785], ["Zn", "2a", 0.7483, 0, 0.2392], ["S", "2a", 0.1968, 0, 0.0686], ["S", "2a", 0.4386, 0, 0.7799], ["S", "2a", 0.6703, 0, 0.5165], ["S", "2a", 0.9279, 0, 0.317]], "relaxed_in": "r²SCAN", "starting_structure": "a calculated one from the Alexandria database"}, "ground_state": {"method": "r²SCAN", "program": "our DFT code", "energy_above_hull_meV_per_atom": 29, "magnetic_order": "none"}, "notes_on_the_results": {"notes": ["Charges from +2 to −2 were calculated, in a supercell of 48 atoms whose images lie 10.6 Å apart. There, at one mean-value k-point, away from Γ, VASP relaxed 17 defect structures with PBEsol, and then, with r²SCAN, the best at each charge that the defect held. A relaxation stops, often at its first step in the second functional, once it is predicted to gain under 4 meV more in the first or 8 meV in the second, and that gain is counted. One that runs out of steps may have up to 50 meV left. The size correction (after Kumagai and Oba) uses a static permittivity of 12.5 to 16.0 by axis. Of three sites it is on the one that is lowest at a charge of +2, by 0.24 and 0.39 eV in PBEsol. Its other charges were started only there, and on another site its levels may differ. Of the four sites that S has, only three were calculated.", "Aligned by the mean electrostatic potential, HSE06's valence-band top lies 0.38 eV below r²SCAN's, and its conduction-band bottom 0.24 eV above r²SCAN's, whose gap is 0.90 eV with the supercell's settings. These values leave out spin–orbit coupling, which hardly changes the ground state's gap. Unless it is said below, a deep level stays put while those edges move, so its depth changes by that edge's shift.", "The level (+2/0) takes more than one electron at once (negative U), and there the charge +1 lies 0.71 eV higher by a hydrogen-like estimate. No negative state was found to be stable in the gap (though the crossing (0/−2) lies only 0.20 eV inside the conduction band).", "At a charge of +2, its nearest Zn (at first 2.32 Å away) moves about 0.6 Å outwards, and its 3 nearest Hg (at first 2.55 Å away) move about 0.5 Å outwards. At a charge of 0, its nearest Zn (at first 2.32 Å away) moves about 0.55 Å outwards, and its 3 nearest Hg (at first 2.55 Å away) move about 0.65 Å inwards.", "At a charge of −2 it or the atoms near it can rearrange, but the best such structure that was found misses being stable by 0.39 eV where it comes nearest: one Hg atom nearby moves 1.6 Å towards the site, and then has 1 Zn at 2.61 Å, 2 S at 2.77 to 2.98 Å and 1 Hg at 3.03 Å, while one other Hg atom moves 1.0 Å towards the site.", "These energies put the crystal 29 meV per atom above its competing phases of other formulas, which is within the functional's error, so it is taken as level with them, which narrows the chemical potentials' range or fixes them.", "With the Fermi level less than 0.19 eV above the valence-band top its energy is below zero, so it would form until it had pushed the Fermi level back.", "At a charge of −1, where it isn't stable, the last carriers may be the band's own, which only so small a cell holds near the defect. Only the nearest neighbours are listed, so longer bonds may be left out.", "The remaining notes are on the crystal's structure and ground state.", "Without spin–orbit coupling, a narrow gap in r²SCAN of a compound of Sb, Te, Hg or Tl can be too wide as well as too narrow."]}, "run_times": {"this_property": ["Our DFT code, r²SCAN single point (8 atoms, 60 k-points): 12 s on 4 vCPUs (Intel Xeon).", "Our DFT code, HSE06 single point (8 atoms, 80 k-points): 56 s on 16 vCPUs (Intel Xeon).", "Our DFT code, r²SCAN single point with band energies (8 atoms, 135 k-points, bands at 4 k-points): 21 s on 4 vCPUs (Intel Xeon).", "Our DFT code, r²SCAN DFPT Γ-point phonons, permittivity and Born charges with their ground state (8 atoms, 128 k-points, further k-points of its own for the field's response): 67 s on 16 vCPUs (AMD EPYC).", "pydefect, finite-size charge corrections, 17 runs: 2 to 4 s each on 4 vCPUs, summing to 36 s.", "Its runs, timed or not, include those on the perfect crystal, and any on an element, but not those behind its hull of competing phases."]}}